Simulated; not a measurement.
{"formula": "HfOsAs", "space_group": "P-62m", "property": "relaxed structure and formation energy", "method": {"name": "r²SCAN", "program": "our DFT code", "known_error": "On compounds other than oxides and halides in our tests, it missed measured formation enthalpies by 0.06 eV per atom and volumes by 1.6% on average. Its competing phases and elements may have used any of our builds. Put on one zero, their energies agreed within 0.13 meV per atom in nine of ten, but about one magnetic run in fifty ended in another state."}, "notes": ["A learned potential took the relaxation's first steps, and DFT finished it. No distortion of lower symmetry was looked for, except any that an order of spins or orbitals brings, so the crystal may be unstable against one.", "The values with spin–orbit coupling rest on a further run, with no atom moved. All the others leave it out. In our tests on six compounds, our DFT code and VASP differed by 0.01 eV per atom on average in the coupling's effect on the formation energy.", "The hull is built from a list of measured and predicted phases of these elements, in the same method. Most of those were relaxed by a learned potential and then loosely by DFT, which in a few left the potential's cell as it was.", "In our tests the cohesive energies of 22 transition metals missed by 0.4 eV per atom on average, and a compound carries its elements' errors in proportion.", "The states at the Fermi level are averaged over about 0.1 eV.", "A label such as As1 counts that element's sites, in the structure's order.", "The formation energy is relative to hcp Hf, hcp Os and black As (not its usual form)."], "values": {"formation_energy_eV_per_atom": -0.62, "energy_above_hull_meV_per_atom": 147, "cohesive_energy_eV_per_atom": 6.4, "band_gap_eV": 0.0, "states_at_fermi_level_per_eV_per_atom": 0.62, "unenhanced_sommerfeld_coefficient_mJ_per_K2_per_mol_of_atoms": 1.46, "density_g_per_cm3": 15.11, "volume_Å3_per_atom": 16.25, "magnetic_order": "none", "formation_energy_with_spin_orbit_eV_per_atom": -0.609, "band_gap_with_spin_orbit_eV": 0.0, "states_at_fermi_level_with_spin_orbit_per_eV_per_atom": 0.54, "dimensions_of_bonding": 3, "is_polar": false, "nearest_neighbours_Å": {"Os–As": 2.51, "Hf–As": 2.75}, "neighbours": {"Hf": "5 As (1 at 2.75 and 4 at 2.78 Å), 6 Os (2 at 2.94 and 4 at 3.10 Å) and 4 Hf at 3.39 Å", "Os": "4 As (2 at 2.51 and 2 at 2.55 Å), 2 Os at 2.79 Å and 6 Hf (2 at 2.94 and 4 at 3.10 Å) [OsAs₄ tetrahedron, angles 97 to 115°]", "As1": "6 Os at 2.55 Å and 3 Hf at 2.75 Å [AsOs₆Hf₃ tricapped trigonal prism]", "As2": "3 Os at 2.51 Å and 6 Hf at 2.78 Å [AsOs₃Hf₆ tricapped trigonal prism]"}, "lowest_mixture_of_other_formulas": [{"formula": "HfAs", "space_group": "P6_3/mmc", "share_of_atoms": 0.667, "formation_energy_eV_per_atom": -1.151, "structure_is_from": "the Materials Project"}, {"formula": "Os", "share_of_atoms": 0.333}], "energy_above_that_mixture_meV_per_atom": 147}, "measured": ["Measured: band gap 0 eV (C22 (Fe2P type), a metal, no gap)."], "structure": {"cell": {"a": 6.534, "c": 3.956}, "sites": [["Hf", "3f", 0.4207, 0, 0], ["Os", "3g", 0.7534, 0, 0.5], ["As", "1a", 0, 0, 0], ["As", "2d", "1/3", "2/3", 0.5]], "relaxed_in": "r²SCAN", "before_relaxation": {"source": "a calculated one from the Materials Project", "space_group": "P-62m", "cell": {"a": 6.592, "c": 3.982}, "sites": [["Hf", "3f", 0.4196, 0, 0], ["Os", "3g", 0.7533, 0, 0.5], ["As", "1a", 0, 0, 0], ["As", "2d", "1/3", "2/3", 0.5]]}}, "notes_on_the_results": {"notes": ["Through its 5 As, Hf shares edges with 6 Hf and 6 Os, and corners with 10 Hf (Hf–As–Hf 120 to 139°) and 6 Os. Through its 4 As, Os shares edges with 6 Hf and 2 Os, and corners with 6 Hf and 10 Os (Os–As–Os 102 to 143°).", "Another structure of this formula, one built by analogy with a form of HfFeAs, in space group Pnma, lies 2 meV per atom below the crystal, which counts as a tie, and has nearly the same volume.", "The relaxed crystal is itself among the listed phases, one from the Materials Project, and the Materials Project or the COD lists a sample in its space group.", "No lower state came from starting with parallel or opposed spins."]}, "run_times": {"relaxation_and_ground_state": ["Our DFT code, r²SCAN single point, 8 runs (9 atoms): from 8 s (324 k-points, light settings) to 32 s (324 k-points, spin-polarised, light settings) on 4 vCPUs (AMD EPYC), summing to 2.5 min.", "Our DFT code, r²SCAN single point, 4 runs (18 atoms, spin-polarised, light settings): from 20 s to 35 s (both of those: 180 k-points) on 16 vCPUs (AMD EPYC), summing to 1.9 min.", "Our DFT code, r²SCAN relaxation (9 atoms, 360 k-points, 5 steps): 25 s on 4 vCPUs (AMD EPYC).", "Our DFT code, r²SCAN single point with band energies (9 atoms, 360 k-points, bands at 144 k-points): 39 s on 4 vCPUs (AMD EPYC).", "Our DFT code, r²SCAN single point with density of states (9 atoms, 200 k-points, 1,600-point k-mesh for the density of states): 29 s on 4 vCPUs (AMD EPYC).", "Our DFT code, r²SCAN+SOC single point with density of states (9 atoms, 200 k-points, 1,600-point k-mesh for the density of states): 32 s on 16 vCPUs (AMD EPYC).", "Together these used 56 vCPU-minutes."]}}